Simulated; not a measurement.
{"title": "First ligand exchange, on hydroxylated monoclinic HfO₂(001), with 7.6 bridging OH per nm²: AlMe₂Cl monomer binds at O–H and loses Me as CH₄", "sort": "first ligand exchange", "process": "Steps of this sort occur in a precursor's half-cycle of atomic layer deposition. These molecules and this surface are one of many combinations that were calculated for comparison, and need not be a working process.", "equation": "O–H* + AlMe₂Cl → O–AlMeCl* + CH₄", "notation": "A star marks what is bound to the surface. Me is methyl. AlMe₂Cl arrives as a monomer. Such compounds can form dimers or chains, and the energies leave out what it takes to part those.", "surface": "hydroxylated monoclinic HfO₂(001), with 7.6 bridging OH per nm²", "molecules": ["AlMe₂Cl, chlorodimethylaluminium (DMAC)", "CH₄, methane"], "series": [{"series": "on several surfaces: AlMe₂Cl monomer binds at X–H and loses Me as CH₄", "what_changes": "the surface", "here": "hydroxylated monoclinic HfO₂(001), with 7.6 bridging OH per nm²"}, {"series": "on hydroxylated monoclinic HfO₂(001), with 7.6 bridging OH per nm²: a precursor of Al binds at O–H and loses Me as CH₄", "what_changes": "the rest of the precursor", "here": "AlMe₂Cl monomer"}, {"series": "on hydroxylated monoclinic HfO₂(001), with 7.6 bridging OH per nm²: AlMe₂Cl monomer loses one Me after another, the first as it arrives from the gas", "what_changes": "the number of ligands already lost", "here": 0}], "method": {"slab": "The slab was cut from the bulk crystal, with 4 trilayers, of which the lowest is held. Water was split on it, at places that were sought with the learned potential PET-MAD and ranked in r²SCAN+rVV10. Its back has the same ending, which is held too. The cell has r²SCAN+rVV10's own lattice constants. For this record DFT relaxed all but the 36 held atoms of the slab's 120 (Hf₃₂H₁₆O₇₂), in a periodic cell of 10.18 by 10.37 Å at 90° (1.06 nm²) that is 27.5 Å high.", "dft": "Plane-wave PAW DFT in our DFT code, with a cutoff of 540 eV (around which the plane waves fade out), the Γ point alone, Gaussian smearing of 0.01 eV and a dipole correction. Each gas is one molecule in a box, at the same cutoff. Structures were converged on r²SCAN+rVV10's own forces, to 0.03 eV/Å unless a doubt says otherwise, by our optimiser, in which a learned potential only chooses the next point. Each energy is then a single point with a search for lower electronic states, magnetic ones included. The values in HSE06-D3(BJ), rev-vdW-DF2, RPBE and ωB97M-V are such single points on r²SCAN+rVV10's structures, and not those methods' own minima or saddles. RPBE has no dispersion term, so can put a state that dispersion binds, as it does a large adsorbed molecule, far too high.", "search": "Paths were searched with the potential PET-MAD (PET-MAD-S 1.6, learned from r²SCAN without spin), with D3(BJ) added. From 28 choices of reacting atoms it relaxed 224 poses with the bonds half made, tried to climb from 32 of them to saddles, and drove the bonds from 20 other starts, and found 52 paths, repeats included. The choices were of these sorts: at an OH bonded to two Hf, with that group's own hydrogen; at an OH bonded to two Hf, with the proton of a neighbour, an OH bonded to two Hf; at an O atom bonded to two Hf, with the proton of a neighbour, an OH bonded to two Hf; at an OH bonded to two Hf, with that group's own hydrogen, from a start that also touches an OH bonded to two Hf; at an OH bonded to two Hf, with that group's own hydrogen, from a start that also touches an O atom bonded to two Hf. A second learned potential made 192 further searches for saddles and relaxed 200 poses of the adsorbed gas. The path that is given began as the second potential's proposal. 6 of the lowest paths were then tried in DFT. The record gives one that runs downhill from the gas if there is one, and otherwise the lowest, preferring those without side reactions. Each saddle has a negative curvature in DFT, and was followed down on both sides. A lower path, or another reaction altogether, may exist. Any barrier between the gas and the path's start wasn't searched for in DFT.", "zero_point_terms": "They are harmonic, from the vibrations of 17 atoms at and around the reacting bonds, with all the others held. Each is for r²SCAN+rVV10's own states, and needn't suit a method whose value is between others.", "warnings": "The optimiser's points go through the program's interface for dynamics, which can warn of a trajectory's energy whenever the search jumps to an unrelated structure. A real change of electronic state at a given structure shows against its single point, and is then listed as a doubt."}, "known_errors": ["This sort of step missed our check against measurements. Against 4 measured apparent activation energies, of silanes with silica's OH and of water with Al–CH₃, with zero-point terms added, r²SCAN+rVV10 was off by 0.27 eV on average (31% of their mean size), and too low in 2. On the same structures the error was 0.26 eV (30%) in HSE06-D3(BJ), 0.28 eV (33%) in rev-vdW-DF2, 0.48 eV (56%) in RPBE. Of 5 differences over 0.3 eV between those cases, r²SCAN+rVV10 had the right sign in 3, and was off by 0.45 eV (55%) on average. One reference was measured in supercritical CO₂, and one is our slope through two measured rates. No barrier of a metal precursor, or on a nitride, was checked. As a rough test of energies, one molecule's ligand exchanges in r²SCAN+rVV10 released this share of a whole cycle's measured heat, which includes the film's condensation: 72% for Al₂O₃.", "In 97 random steps of this kind, searched with one potential, a second search with twice the tries found a path more than 0.1 eV lower, or one with no barrier, in 16, where barriers averaged 0.9 eV. Three slower ones hadn't ended, and neither search can find a mechanism that wasn't among its routes.", "On our structures, mostly of non-metals, VASP's single points repeated 133 of r²SCAN+rVV10's barriers to 0.008 eV on average (1% of their mean size), and 159 reaction energies to 0.012 eV (1%). A finer k-mesh moved such values by under 0.01 eV on average (under 1%), and by 0.17 eV at most.", "Energies are electronic ones, extrapolated to no smearing, with no zero-point, thermal or entropy terms and no spin–orbit coupling. They hold for this slab and coverage, and the slab's size wasn't varied for this case."], "reacting_bonds": {"site_and_mechanism": "at an O atom bonded to two Hf, with the proton of a neighbour, an OH bonded to two Hf", "bonds_to_form": ["H112–C122", "Al121–O106"], "bonds_to_break": ["O104–H112", "Al121–C122"]}, "outcome": "One saddle was found on the path.", "values": [{"quantity": "barrier", "definition": "The energy of the saddle less that of the adsorbed complex. The path itself starts 0.29 eV above the latter, and no barrier between those two was calculated.", "eV": {"r²SCAN+rVV10": 0.42, "HSE06-D3(BJ)": 0.48, "rev-vdW-DF2": 0.39, "RPBE": 0.46, "ωB97M-V": 0.55}, "agreement": "The slab's 4 methods with dispersion span 0.16 eV, or 38% of r²SCAN+rVV10's value.", "zero_point_term_to_add_eV": {"r²SCAN+rVV10": -0.1}}, {"quantity": "saddle's energy from the gas", "definition": "The energy of the saddle less that of the reactants apart. It's negative where the saddle lies below the gas's level.", "eV": {"r²SCAN+rVV10": -1.86, "HSE06-D3(BJ)": -1.92, "rev-vdW-DF2": -1.53, "RPBE": -0.27, "ωB97M-V": -1.78}, "agreement": "The slab's 4 methods with dispersion agree on the sign, and span 0.39 eV, or 21% of r²SCAN+rVV10's value. RPBE, without dispersion, has the same sign as r²SCAN+rVV10.", "zero_point_term_to_add_eV": {"r²SCAN+rVV10": -0.05}}, {"quantity": "reverse barrier", "definition": "The energy of the saddle less that of the path's end.", "eV": {"r²SCAN+rVV10": 2.32, "HSE06-D3(BJ)": 2.32, "rev-vdW-DF2": 2.24, "RPBE": 2.22, "ωB97M-V": 2.45}, "agreement": "The slab's 4 methods with dispersion span 0.21 eV, or 9% of r²SCAN+rVV10's value.", "zero_point_term_to_add_eV": {"r²SCAN+rVV10": -0.11}}, {"quantity": "adsorption energy", "definition": "The energy of the adsorbed complex less that of the reactants apart. It's negative where the gas binds, before it reacts. Only places near the reacting sites were searched.", "eV": {"r²SCAN+rVV10": -2.28, "HSE06-D3(BJ)": -2.4, "rev-vdW-DF2": -1.92, "RPBE": -0.72, "ωB97M-V": -2.32}, "agreement": "The slab's 4 methods with dispersion agree on the sign, and span 0.48 eV, or 21% of r²SCAN+rVV10's value. RPBE, without dispersion, has the same sign as r²SCAN+rVV10.", "zero_point_term_to_add_eV": {"r²SCAN+rVV10": 0.06}}, {"quantity": "reaction energy", "definition": "The energy of the products apart less that of the reactants apart. It's negative where the step releases energy. The surface after was relaxed from this path's end, and may not be in its lowest form.", "eV": {"r²SCAN+rVV10": -3.9, "HSE06-D3(BJ)": -3.96, "rev-vdW-DF2": -3.56, "RPBE": -2.69, "ωB97M-V": -3.94}, "agreement": "The slab's 4 methods with dispersion agree on the sign, and span 0.40 eV, or 10% of r²SCAN+rVV10's value. RPBE, without dispersion, has the same sign as r²SCAN+rVV10.", "zero_point_term_to_add_eV": {"r²SCAN+rVV10": 0.02}}, {"quantity": "reaction energy before anything leaves", "definition": "The energy of the path's end less that of the reactants apart.", "eV": {"r²SCAN+rVV10": -4.18, "HSE06-D3(BJ)": -4.24, "rev-vdW-DF2": -3.77, "RPBE": -2.49, "ωB97M-V": -4.23}, "agreement": "The slab's 4 methods with dispersion agree on the sign, and span 0.47 eV, or 11% of r²SCAN+rVV10's value. RPBE, without dispersion, has the same sign as r²SCAN+rVV10.", "zero_point_term_to_add_eV": {"r²SCAN+rVV10": 0.06}}, {"quantity": "desorption energy of what leaves", "definition": "The energy of the products apart less that of the path's end. It includes the surface's relaxation afterwards, and no barrier to it was searched for.", "eV": {"r²SCAN+rVV10": 0.28, "HSE06-D3(BJ)": 0.28, "rev-vdW-DF2": 0.2, "RPBE": -0.21, "ωB97M-V": 0.29}, "agreement": "The slab's 4 methods with dispersion agree on the sign, and span 0.09 eV, or 32% of r²SCAN+rVV10's value. RPBE, without dispersion, has the opposite sign to r²SCAN+rVV10.", "zero_point_term_to_add_eV": {"r²SCAN+rVV10": -0.04}}], "rate_constants": {"about": "log₁₀ of rates in s⁻¹ over one saddle at one site, by harmonic transition-state theory. Each takes its method's energies, and r²SCAN+rVV10's quantum vibrations of the atoms that the zero-point terms cover, with those under 50 cm⁻¹ raised to that. The spread is that of the methods with dispersion. It isn't the whole error, since tunnelling, other paths, anharmonic motion and the other atoms' entropy are left out. None is given where a barrier is too low for the theory, or from a molecule that the method binds by under 3kT. They haven't been checked against measurements, and aren't rates of growth or etching.", "tables": [{"of": "From the adsorbed complex over the saddle. The molecule can desorb instead, so this doesn't rank gases by how readily they react.", "rates": [{"celsius": 100, "log10_per_second": {"r²SCAN+rVV10": 8.4, "HSE06-D3(BJ)": 7.5, "rev-vdW-DF2": 8.7, "RPBE": 7.9, "ωB97M-V": 6.6}, "spread_in_decades": 2.1}, {"celsius": 200, "log10_per_second": {"r²SCAN+rVV10": 9.3, "HSE06-D3(BJ)": 8.6, "rev-vdW-DF2": 9.6, "RPBE": 8.9, "ωB97M-V": 7.9}, "spread_in_decades": 1.7}, {"celsius": 300, "log10_per_second": {"r²SCAN+rVV10": 9.9, "HSE06-D3(BJ)": 9.4, "rev-vdW-DF2": 10.1, "RPBE": 9.6, "ωB97M-V": 8.8}, "spread_in_decades": 1.3}, {"celsius": 400, "log10_per_second": {"r²SCAN+rVV10": 10.3, "HSE06-D3(BJ)": 9.9, "rev-vdW-DF2": 10.5, "RPBE": 10.0, "ωB97M-V": 9.4}, "spread_in_decades": 1.1}]}, {"of": "Backwards from the path's end over the saddle. The molecule can desorb instead, so this doesn't rank gases by how readily they react.", "rates": [{"celsius": 100, "log10_per_second": {"r²SCAN+rVV10": -18.3, "HSE06-D3(BJ)": -18.3, "rev-vdW-DF2": -17.2, "RPBE": null, "ωB97M-V": -20.1}, "spread_in_decades": 2.9}, {"celsius": 200, "log10_per_second": {"r²SCAN+rVV10": -12.1, "HSE06-D3(BJ)": -12.0, "rev-vdW-DF2": -11.2, "RPBE": null, "ωB97M-V": -13.5}, "spread_in_decades": 2.3}, {"celsius": 300, "log10_per_second": {"r²SCAN+rVV10": -8.0, "HSE06-D3(BJ)": -7.9, "rev-vdW-DF2": -7.2, "RPBE": null, "ωB97M-V": -9.1}, "spread_in_decades": 1.9}, {"celsius": 400, "log10_per_second": {"r²SCAN+rVV10": -5.1, "HSE06-D3(BJ)": -5.1, "rev-vdW-DF2": null, "RPBE": null, "ωB97M-V": -6.1}}]}]}, "notes": ["A separate search over sites and conformers found no product of this equation alone that lies more than 0.05 eV below this path's."], "states": {"about": "All of these are r²SCAN+rVV10's, unless a key names another method. An atom's number is its place in the cell, and a bonded neighbour is any atom within about 1.3 times the sum of the covalent radii, which at a saddle can be a mere contact. Energies count from the surface before the step, with any arriving gas far away. An imaginary wavenumber is from DFT's curvature along a direction that the optimiser's model gave, so its size is a lower limit. Stiff vibrations are the harmonic ones above 1300 cm⁻¹, of the atoms around the reacting bonds alone. A slab's gap and edges are those of the whole thin slab at its k-points, surface states and underside included, so they aren't the material's own. Where a molecule has no bound empty level, its LUMO is a state of its box. The dipole is the whole cell's, and is positive where its positive end is on top.", "in_order": [{"state": "the surface before the step", "is": "a minimum", "lengths_Å": {"O104–H112": 0.98}, "stiff_vibrations_per_cm": [3486], "bonded_neighbours_Å": {"O104": "H112 0.98, Hf100 2.15, Hf96 2.18", "O106": "Hf99 1.96, Hf94 2.01", "H112": "O104 0.98"}, "bader_charges_e": {"O104": -1.33, "O106": -1.28, "H112": 0.62}, "gap_eV": {"r²SCAN+rVV10": 4.83, "HSE06-D3(BJ)": 5.98}, "band_edges_from_the_vacuum_eV": {"r²SCAN+rVV10": {"highest_filled": -7.09, "lowest_empty": -2.26}, "HSE06-D3(BJ)": {"highest_filled": -7.83, "lowest_empty": -1.85}}, "dipole_e_Å": -0.01}, {"state": "the arriving gas", "is": "a molecule of AlC₂H₆Cl", "lengths_Å": {"Al121–C122": 1.94}, "bonded_neighbours_Å": {"Al121": "C126 1.94, C122 1.94, Cl130 2.11", "C122": "H125 1.09, H124 1.09, H123 1.09, Al121 1.94"}, "bader_charges_e": {"Al121": 2.36, "C122": -0.77}, "homo_lumo_gap_eV": {"r²SCAN+rVV10": 5.82, "HSE06-D3(BJ)": 6.49}}, {"state": "the adsorbed complex", "is": "a minimum off the path, the lowest that was found with the gas whole, which may lie at another site", "energy_eV": -2.28, "lengths_Å": {"Al121–C122": 1.96, "Al121–O106": 1.82, "Cl130–Hf99": 2.76}, "bonded_neighbours_Å": {"Hf99": "O90 2.05, O88 2.09, O106 2.11, O115 2.12, O101 2.13, O81 2.22, Cl130 2.76", "O106": "Al121 1.82, Hf94 2.11, Hf99 2.11", "Al121": "O106 1.82, C122 1.96, C126 1.98, Cl130 2.27", "C122": "H124 1.09, H123 1.10, H125 1.10, Al121 1.96", "Cl130": "Al121 2.27, Hf99 2.76"}, "bader_charges_e": {"Hf99": 2.72, "O106": -1.49, "Al121": 2.44, "C122": -0.72, "Cl130": -0.81, "sum over the atoms from the gas": 0.08}, "gap_eV": {"r²SCAN+rVV10": 4.1, "HSE06-D3(BJ)": 5.1}, "dipole_e_Å": -0.14, "other_bonds_since_the_reactants": "Hf99–Cl130 formed"}, {"state": "the path's start", "is": "a minimum", "energy_eV": -1.99, "lengths_Å": {"H112–C122": 1.94, "Al121–O106": 1.88, "O104–H112": 0.99, "Al121–C122": 2.02}, "other_bonds_since_the_reactants": "Hf100–Cl130 and O115–Al121 formed"}, {"state": "the saddle", "is": "a saddle", "energy_eV": -1.86, "lengths_Å": {"H112–C122": 1.48, "Al121–O106": 1.86, "O104–H112": 1.16, "Al121–C122": 2.15}, "angles_deg": {"O104–H112–C122": 175, "Al121–C122–H112": 63, "C122–Al121–O106": 151}, "imaginary_wavenumber_per_cm": 717, "bonded_neighbours_Å": {"O104": "H112 1.16, Hf96 2.06, Hf100 2.16", "O106": "Al121 1.86, Hf99 2.02, Hf94 2.09", "H112": "O104 1.16, Al121 1.98", "Al121": "O106 1.86, O115 1.96, C126 1.96, C122 2.15, H112 1.98, Cl130 2.39", "C122": "H123 1.09, H125 1.10, H124 1.10, Al121 2.15"}, "bader_charges_e": {"O104": -1.33, "O106": -1.44, "H112": 0.47, "Al121": 2.49, "C122": -0.63}, "gap_eV": {"r²SCAN+rVV10": 3.97, "HSE06-D3(BJ)": 4.96}, "dipole_e_Å": -0.21, "other_bonds_since_the_reactants": "Hf100–Cl130 and O115–Al121 formed"}, {"state": "the path's end", "is": "a minimum", "energy_eV": -4.18, "lengths_Å": {"H112–C122": 1.09, "Al121–O106": 1.83, "O104–H112": 3.08, "Al121–C122": 4.51}, "bonded_neighbours_Å": {"O104": "Al121 1.82, Hf96 2.08, Hf100 2.18", "O106": "Al121 1.83, Hf99 2.04, Hf94 2.15", "H112": "C122 1.09", "Al121": "O104 1.82, O106 1.83, O115 1.97, C126 1.96, Cl130 2.36", "C122": "H125 1.09, H124 1.09, H123 1.09, H112 1.09"}, "bader_charges_e": {"O104": -1.49, "O106": -1.46, "H112": -0.04, "Al121": 2.51, "C122": -0.01}, "gap_eV": {"r²SCAN+rVV10": 4.17, "HSE06-D3(BJ)": 5.19}, "dipole_e_Å": -0.15, "other_bonds_since_the_reactants": "Hf100–Cl130, O104–Al121 and O115–Al121 formed"}, {"state": "the surface after the step", "is": "a minimum", "lengths_Å": {"Al121–O106": 1.83}, "stiff_vibrations_per_cm": [1450, 1459, 2992, 3048, 3110], "bonded_neighbours_Å": {"O104": "Al121 1.82, Hf96 2.08, Hf100 2.19", "O106": "Al121 1.83, Hf99 2.04, Hf94 2.15", "Al121": "O104 1.82, O106 1.83, O115 1.98, C126 1.96, Cl130 2.36"}, "bader_charges_e": {"O104": -1.49, "O106": -1.46, "Al121": 2.51}, "gap_eV": {"r²SCAN+rVV10": 4.12, "HSE06-D3(BJ)": 5.15}, "band_edges_from_the_vacuum_eV": {"r²SCAN+rVV10": {"highest_filled": -6.8, "lowest_empty": -2.68}, "HSE06-D3(BJ)": {"highest_filled": -7.42, "lowest_empty": -2.27}}, "dipole_e_Å": -0.24, "other_bonds_since_the_reactants": "Hf100–Cl130, O104–Al121 and O115–Al121 formed"}, {"state": "the leaving gas", "is": "a molecule of CH₄", "lengths_Å": {"H112–C122": 1.09}, "bonded_neighbours_Å": {"H112": "C122 1.09", "C122": "H125 1.09, H123 1.09, H124 1.09, H112 1.09"}, "bader_charges_e": {"H112": 0.0, "C122": 0.02}, "homo_lumo_gap_eV": {"r²SCAN+rVV10": 9.74, "HSE06-D3(BJ)": 10.18}}]}, "structures": {"about": "Positions in Å of the reacting groups and the atoms that hold them, with the vacuum along +z. The slab is periodic in its plane, so two bonded atoms may be printed a cell apart. The minima and saddles are r²SCAN+rVV10's.", "the path's start": "Hf94 1.64 7.93 15.53; Hf96 1.66 2.73 15.53; Hf99 3.80 5.40 15.72; Hf100 -1.34 5.45 15.96; O104 0.37 4.14 16.40; O106 2.36 6.38 16.72; H112 0.43 4.05 17.38; O115 2.93 4.05 17.17; Al121 1.96 5.41 18.28; C122 0.93 3.97 19.26; H123 -0.10 3.65 19.03; H124 0.83 4.43 20.25; H125 1.52 3.06 19.39; C126 3.24 6.27 19.50; H127 4.22 6.46 19.03; H128 3.45 5.69 20.40; H129 2.87 7.24 19.84; Cl130 -0.24 6.62 18.17", "the saddle": "Hf94 1.64 7.94 15.52; Hf96 1.62 2.76 15.53; Hf99 3.81 5.40 15.73; Hf100 -1.31 5.42 15.95; O104 0.40 4.18 16.41; O106 2.38 6.40 16.74; H112 0.51 4.03 17.55; O115 2.91 4.06 17.19; Al121 1.83 5.36 18.18; C122 0.69 3.73 18.99; H123 -0.40 3.68 19.12; H124 1.04 4.12 19.96; H125 1.09 2.71 18.91; C126 2.95 5.98 19.66; H127 3.81 6.58 19.33; H128 3.38 5.15 20.23; H129 2.40 6.59 20.37; Cl130 -0.22 6.58 18.21", "the path's end": "Hf94 1.65 7.94 15.51; Hf96 1.62 2.77 15.54; Hf99 3.82 5.38 15.72; Hf100 -1.30 5.40 15.95; O104 0.51 4.27 16.45; O106 2.40 6.37 16.78; H112 -0.08 1.67 17.98; O115 2.92 3.94 17.06; Al121 1.49 5.10 17.74; C122 -0.27 1.12 18.90; H123 -0.95 0.28 18.73; H124 -0.73 1.80 19.62; H125 0.68 0.75 19.29; C126 1.82 4.57 19.60; H127 2.86 4.80 19.88; H128 1.72 3.48 19.71; H129 1.17 5.03 20.34; Cl130 -0.36 6.50 18.21"}, "run_times": ["search for the step's paths with the learned potential PET-MAD and D3(BJ) (130 atoms): 5,117 s on 16 vCPUs (AMD EPYC).", "first guesses at the step's saddles with the learned potential PET-MAD and D3(BJ) (130 atoms): 490 s on 16 vCPUs (AMD EPYC).", "searches for saddles and their ends with a learned potential, and not DFT, 3 runs (130 atoms): 30 to 187 s each on one shared H100.", "turning groups about their bonds, with no energies: 4 s on 4 vCPUs (AMD EPYC).", "relaxations with a learned potential, and not DFT, 2 runs (125 to 130 atoms): 24 to 41 s each on one shared H100.", "checks of the proposed structures with the learned potential PET-MAD and D3(BJ), 2 runs (130 atoms): 87 to 391 s each on 8 vCPUs (AMD EPYC).", "r²SCAN+rVV10 relaxation in our DFT code, with the learned potential PET-MAD choosing the steps, 8 runs (120 to 130 atoms): 39 to 137 s each on 16 vCPUs (AMD EPYC, Intel Xeon).", "r²SCAN+rVV10 single point in our DFT code, with a search for lower electronic states, 11 runs (120 to 130 atoms): 85 to 465 s each on 16 vCPUs (AMD EPYC, Intel Xeon).", "r²SCAN+rVV10 relaxation of a molecule in our DFT code, with the learned potential PET-MAD choosing the steps, 3 runs (5 to 10 atoms): 15 to 21 s each on 8 vCPUs (AMD EPYC, Intel Xeon).", "r²SCAN+rVV10 single point of a molecule in our DFT code, with a search for lower electronic states, 3 runs (5 to 10 atoms): 17 to 26 s each on 8 vCPUs (AMD EPYC, Intel Xeon).", "r²SCAN+rVV10 search for saddles and their ends in our DFT code, with the learned potential PET-MAD choosing the steps (130 atoms): 1,552 s on 16 vCPUs (AMD EPYC).", "search for the lowest product with the learned potential PET-MAD and D3(BJ) (130 atoms): 390 s on 16 vCPUs (AMD EPYC).", "rev-vdW-DF2 single point of a molecule in our DFT code, with a search for lower electronic states, 2 runs (5 to 10 atoms): 23 to 33 s each on 8 vCPUs (AMD EPYC, Intel Xeon).", "RPBE single point of a molecule in our DFT code, with a search for lower electronic states, 2 runs (5 to 10 atoms): 9 to 11 s each on 8 vCPUs (AMD EPYC, Intel Xeon).", "HSE06-D3(BJ) single point of a molecule in our DFT code, with a search for lower electronic states, 2 runs (5 to 10 atoms): 19 to 23 s each on 8 vCPUs (AMD EPYC, Intel Xeon).", "ωB97M-V single point of a molecule in our DFT code, with a search for lower electronic states, 2 runs (5 to 10 atoms): 49 to 60 s each on 8 vCPUs (AMD EPYC, Intel Xeon).", "rev-vdW-DF2 single point in our DFT code, with a search for lower electronic states (120 atoms): 36 s on 16 vCPUs (AMD EPYC).", "RPBE single point in our DFT code, with a search for lower electronic states (120 atoms): 29 s on 16 vCPUs (AMD EPYC).", "HSE06-D3(BJ) single point in our DFT code, with a search for lower electronic states (120 atoms): 23 s on one H200.", "ωB97M-V single point in our DFT code, with a search for lower electronic states (120 atoms): 43 s on one H200.", "rev-vdW-DF2 single points on 4 structures in our DFT code, with a search for lower electronic states (130 atoms): 702 s on 16 vCPUs (Intel Xeon).", "RPBE single points on 4 structures in our DFT code, with a search for lower electronic states (130 atoms): 398 s on 16 vCPUs (AMD EPYC).", "HSE06-D3(BJ) single points on 4 structures in our DFT code, with a search for lower electronic states (130 atoms): 78 s on one H100.", "ωB97M-V single points on 4 structures in our DFT code, with a search for lower electronic states (130 atoms): 238 s on one H100.", "r²SCAN+rVV10 force constants by finite differences in our DFT code, 5 runs (120 to 130 atoms): 573 to 2,505 s each on 16 vCPUs (AMD EPYC, Intel Xeon, Intel Xeon 6975P-C).", "r²SCAN+rVV10 force constants by finite differences in our DFT code, 2 runs (5 to 10 atoms): 80 to 181 s each on 8 vCPUs (AMD EPYC, Intel Xeon)."]}